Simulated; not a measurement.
{"material": "amorphous SiO₂/largely crystalline HfO₂ with an oxide layer of 50% Hg and 50% Ta", "family": "dipole layers between amorphous silica and largely crystalline hafnia", "design": {"dopant": "Hg", "codopant": "Ta", "share": 50}, "added_cations_1e14_per_cm2": {"Hg": 3.63, "Ta": 3.63}, "method": "Learned potentials made this structure. NEP89 quenched the two films, and PET-MAD relaxed them, and then, with every mass set to 25 u, melted the middle of the stack at 5000 K, held it at 3200 K for 4.5 ps, cooled it to 1400 K in 9 ps and then to 100 K, and relaxed it. r²SCAN at 500 eV (PAW, Γ point, dipole correction) then relaxed it for up to 12 steps, towards 0.12 eV/Å. Atoms tagged 0 stayed where the potentials put them, and those tagged 2 moved as one body. The undoped stacks' and crystalline oxides' values were calculated beforehand in the DFT code, with the same PAW files. A threshold shift is the vacuum step of a blank, which is the same stack with a layer of HfO₂, less this stack's.", "check_against_measurements": "This method missed its check: for six elements, differences between mean shifts were 0.32 V off, where 0.25 was allowed and predicting no change gives 0.44. That supports a large change's direction, and not its size. The other quantities are unchecked. No measured shift was compared for Hg.", "limits": "There is no silicon channel, gate metal or fixed charge, and the layer was put at the interface by hand. The potentials have no explicit long-range electrostatics. PET-MAD's energies favour large dipoles more than r²SCAN's do, so it probably exaggerates differences between layers. The slab's free faces can set its gap. The melt's height is fixed by an assumed volume for each oxide, which the added thickness mostly repeats.", "note": "This is one small glass. Its step scatters from glass to glass by 0.6 to 1.2 V, depending on the layer, so only the mean of many is a prediction. A state's shares are as the DFT code divides it among the atoms, and another division would give other shares.", "zero_of_the_shifts": "The blank only adds HfO₂ to HfO₂, which should shift nothing, yet its vacuum step lies 0.26 ± 0.05 V from that of the stack with no layer, for an unknown cause. So the zero of these shifts is unsure by about that much, and those from the blank were mostly more negative than the measured ones.", "left_out_of_the_mean_because": "the gap was under 0.2 eV", "r2SCAN": {"vacuum_step_hafnia_less_silica_eV": -0.801, "slab_gap_eV": 0.055, "highest_filled_state_shares": {"Si": 0.0, "O": 0.5, "Hf": 0.02, "Hg": 0.47, "Ta": 0.01}, "lowest_empty_state_shares": {"Si": 0.0, "O": 0.6, "Hf": 0.03, "Hg": 0.36, "Ta": 0.01}, "threshold_shift_V": -0.725, "largest_force_left_eV_per_angstrom": 0.125, "dopants": {"Hg": {"effective_coordination_number": 2.5, "oxygen_bond_angstrom": 2.168, "share_of_its_oxygens_on_Si": 0.25, "share_of_its_oxygens_on_Hf": 0.75}, "Ta": {"effective_coordination_number": 5.11, "oxygen_bond_angstrom": 1.937, "share_of_its_oxygens_on_Si": 0.38, "share_of_its_oxygens_on_Hf": 0.57}}, "Si_O_Si_bridges": 42, "oxygens_on_one_Si": 12, "O_O_bonds": 0}, "structure_from_the_learned_potentials": {"cell_angstrom": [10.5, 10.5, 30.0], "elements": "Si Si O O Si O Si O Si Si O O O O O O Si O O Si O O Si O O O O O Si O O O O Si O O Si Si O O Si O Si Si O O Si Si O O O O O O Si O O O O O O O Si O O Si O Si Si O O Si O O O Hf Hf O Hf Hf O Hf Hf O O O O O O Hf O O O O O O O O O Hf Hf O O O Hf Hf O O O Hf O O O O Hf O Hf O O Hf Hf O Hf Hf Hf Hf O O O O O Hf O Hf O O O O O Hf O O O Hf Hg Ta O Hg O Hg O Ta O Ta O O O O O O O O Hg O O Ta", "tags": "1010111100011110001000011011000000011001111000111010100111000110000100011122122211121221221112212221211211121222212111221211212111222211212111221111111111111111111111", "positions_angstrom": [[10.492, 3.731, 16.943], [3.743, 7.962, 6.485], [8.53, 4.918, 13.017], [6.683, 7.696, 8.38], [9.541, 1.202, 15.36], [1.327, 7.835, 9.829], [1.086, 7.698, 14.302], [2.725, 5.63, 9.458], [7.82, 4.75, 7.538], [2.595, 2.684, 7.814], [5.491, 1.182, 6.651], [1.802, 0.465, 12.405], [10.296, 8.165, 13.386], [5.168, 8.344, 12.746], [6.132, 9.713, 10.629], [7.615, 5.301, 9.056], [2.109, 6.927, 8.794], [10.08, 1.79, 8.65], [6.298, 6.997, 10.768], [6.416, 6.373, 9.264], [4.412, 10.348, 8.613], [3.906, 3.559, 8.133], [4.159, 0.345, 7.077], [7.938, 1.078, 15.304], [2.935, 6.4, 16.07], [9.396, 4.462, 7.374], [3.241, 2.621, 12.646], [4.163, 0.951, 10.889], [6.806, 7.455, 6.768], [1.114, 6.364, 7.662], [6.284, 1.548, 9.148], [2.072, 2.208, 9.25], [2.573, 7.153, 5.633], [4.028, 4.717, 9.254], [5.128, 5.672, 8.601], [0.171, 1.93, 11.189], [0.012, 8.754, 9.641], [6.64, 1.864, 7.582], [7.368, 5.939, 6.512], [9.23, 4.732, 16.97], [0.27, 1.009, 12.546], [1.182, 4.111, 15.879], [9.277, 8.855, 12.344], [9.496, 8.738, 6.84], [3.752, 9.564, 6.185], [1.523, 3.654, 7.141], [3.351, 1.06, 12.307], [0.695, 1.417, 9.733], [4.255, 4.172, 10.765], [0.493, 5.216, 5.445], [1.638, 4.33, 11.427], [6.892, 3.44, 7.305], [10.37, 1.681, 13.977], [9.544, 8.254, 8.401], [1.056, 6.641, 6.07], [9.985, 2.256, 16.499], [9.566, 8.349, 10.857], [0.634, 10.268, 9.677], [3.296, 7.754, 8.049], [2.926, 1.389, 6.924], [8.011, 1.134, 7.185], [9.586, 10.423, 12.385], [3.126, 4.107, 11.984], [10.473, 7.84, 5.888], [5.292, 7.533, 6.152], [9.605, 1.288, 7.156], [10.063, 10.273, 6.775], [5.292, 0.399, 9.866], [0.107, 3.94, 6.437], [7.954, 8.522, 6.298], [10.096, 2.412, 6.048], [6.326, 8.407, 11.619], [3.262, 0.498, 18.892], [3.516, 7.784, 18.558], [2.115, 4.061, 22.738], [8.835, 0.56, 24.12], [6.567, 0.427, 16.687], [4.834, 7.566, 22.545], [3.588, 0.562, 24.13], [6.249, 2.312, 23.019], [5.049, 7.757, 15.484], [7.708, 5.708, 18.082], [4.537, 4.451, 20.437], [10.086, 4.065, 22.534], [0.931, 2.378, 20.863], [10.085, 0.563, 22.538], [4.884, 2.316, 24.496], [1.28, 6.144, 13.975], [4.834, 0.566, 22.542], [1.002, 5.812, 23.02], [3.584, 9.28, 20.814], [8.481, 4.32, 19.375], [6.131, 2.044, 20.86], [10.083, 7.564, 22.535], [2.114, 7.564, 22.74], [0.509, 7.799, 15.807], [10.132, 2.315, 24.494], [7.692, 9.313, 24.544], [7.692, 5.808, 24.549], [7.378, 2.481, 19.424], [6.249, 9.312, 23.022], [8.249, 0.65, 19.026], [7.823, 9.381, 17.193], [2.442, 2.313, 24.555], [4.526, 7.554, 20.421], [4.628, 6.823, 17.229], [4.015, 5.093, 18.291], [2.443, 9.313, 24.554], [0.728, 9.305, 20.908], [3.587, 7.563, 24.132], [7.364, 0.562, 22.728], [4.834, 4.07, 22.544], [2.114, 0.563, 22.742], [6.065, 9.244, 20.881], [1.002, 2.312, 23.023], [4.164, 0.244, 13.381], [10.051, 7.728, 20.429], [3.41, 2.677, 17.592], [10.134, 9.309, 24.494], [8.838, 7.559, 24.121], [9.866, 0.538, 20.372], [7.691, 2.31, 24.543], [2.135, 2.103, 19.078], [4.629, 0.426, 20.343], [1.001, 9.312, 23.023], [7.281, 9.119, 19.273], [7.364, 4.063, 22.729], [6.153, 5.385, 16.809], [8.438, 7.182, 19.276], [8.448, 7.059, 16.459], [7.361, 7.56, 22.736], [3.587, 4.062, 24.131], [10.133, 5.81, 24.491], [8.837, 4.06, 24.119], [3.341, 5.958, 20.724], [10.424, 8.459, 18.416], [4.884, 5.813, 24.506], [5.819, 10.483, 18.64], [2.441, 5.813, 24.551], [10.177, 3.962, 20.393], [2.471, 8.575, 14.206], [0.338, 5.849, 20.787], [4.886, 9.315, 24.5], [6.247, 5.81, 23.027], [2.022, 9.246, 18.752], [2.628, 5.012, 14.986], [0.651, 0.682, 18.869], [6.912, 2.978, 12.649], [8.743, 9.297, 20.675], [10.376, 4.682, 12.275], [6.026, 7.442, 18.669], [9.594, 8.607, 16.771], [0.613, 3.604, 18.48], [4.343, 9.046, 14.32], [3.478, 5.073, 13.222], [10.051, 10.212, 15.815], [8.922, 2.341, 20.755], [5.104, 10.275, 15.62], [5.929, 5.884, 20.977], [6.042, 4.044, 19.029], [3.622, 2.551, 20.388], [7.698, 8.542, 12.527], [8.516, 5.913, 14.747], [6.375, 2.334, 17.339], [4.211, 4.041, 15.519], [4.912, 3.694, 17.266]]}, "structure_after_r2SCAN": {"cell_angstrom": [10.5, 10.5, 30.0], "elements": "Si Si O O Si O Si O Si Si O O O O O O Si O O Si O O Si O O O O O Si O O O O Si O O Si Si O O Si O Si Si O O Si Si O O O O O O Si O O O O O O O Si O O Si O Si Si O O Si O O O Hf Hf O Hf Hf O Hf Hf O O O O O O Hf O O O O O O O O O Hf Hf O O O Hf Hf O O O Hf O O O O Hf O Hf O O Hf Hf O Hf Hf Hf Hf O O O O O Hf O Hf O O O O O Hf O O O Hf Hg Ta O Hg O Hg O Ta O Ta O O O O O O O O Hg O O Ta", "tags": "1010111100011110001000011011000000011001111000111010100111000110000100011122122211121221221112212221211211121222212111221211212111222211212111221111111111111111111111", "positions_angstrom": [[10.776, 3.749, 16.886], [3.743, 7.962, 6.485], [8.605, 4.822, 13.041], [6.683, 7.696, 8.38], [9.907, 1.119, 15.414], [1.336, 7.838, 9.832], [1.237, 7.687, 14.268], [2.729, 5.632, 9.468], [7.82, 4.75, 7.538], [2.595, 2.684, 7.814], [5.491, 1.182, 6.651], [1.934, 0.371, 12.303], [10.417, 8.091, 13.355], [5.221, 8.437, 12.686], [6.238, 9.701, 10.57], [7.615, 5.301, 9.056], [2.109, 6.927, 8.794], [10.08, 1.79, 8.65], [6.341, 6.998, 10.775], [6.416, 6.373, 9.264], [4.412, 10.348, 8.613], [3.906, 3.559, 8.133], [4.159, 0.345, 7.077], [8.3, 1.03, 15.231], [3.176, 6.399, 16.143], [9.396, 4.462, 7.374], [3.265, 2.606, 12.642], [4.28, 0.922, 10.928], [6.806, 7.455, 6.768], [1.114, 6.364, 7.662], [6.284, 1.548, 9.148], [2.072, 2.208, 9.25], [2.573, 7.153, 5.633], [4.028, 4.717, 9.254], [5.128, 5.672, 8.601], [0.239, 1.888, 11.214], [0.022, 8.75, 9.63], [6.64, 1.864, 7.582], [7.368, 5.939, 6.512], [9.487, 4.717, 16.936], [0.427, 0.938, 12.544], [1.449, 4.103, 15.796], [9.362, 8.824, 12.363], [9.496, 8.738, 6.84], [3.752, 9.564, 6.185], [1.523, 3.654, 7.141], [3.44, 1.05, 12.309], [0.705, 1.405, 9.723], [4.299, 4.139, 10.738], [0.493, 5.216, 5.445], [1.729, 4.363, 11.466], [6.892, 3.44, 7.305], [10.698, 1.581, 14.021], [9.544, 8.254, 8.401], [1.056, 6.641, 6.07], [10.288, 2.243, 16.515], [9.588, 8.358, 10.857], [0.638, 10.262, 9.658], [3.296, 7.754, 8.049], [2.926, 1.389, 6.924], [8.011, 1.134, 7.185], [9.706, 10.384, 12.459], [3.223, 4.096, 11.988], [10.473, 7.84, 5.888], [5.292, 7.533, 6.152], [9.605, 1.288, 7.156], [10.063, 10.273, 6.775], [5.341, 0.372, 9.845], [0.107, 3.94, 6.437], [7.954, 8.522, 6.298], [10.096, 2.412, 6.048], [6.415, 8.421, 11.588], [3.726, 0.602, 18.764], [3.962, 8.083, 18.459], [2.661, 4.215, 22.65], [9.38, 0.714, 24.032], [6.862, 0.469, 16.593], [5.379, 7.719, 22.457], [4.134, 0.716, 24.042], [6.794, 2.465, 22.931], [5.226, 7.767, 15.383], [8.003, 5.825, 18.071], [5.092, 4.611, 20.358], [10.631, 4.218, 22.446], [1.448, 2.528, 20.753], [10.63, 0.716, 22.45], [5.43, 2.469, 24.408], [1.548, 6.156, 13.942], [5.379, 0.719, 22.454], [1.547, 5.966, 22.932], [4.051, 9.468, 20.733], [8.928, 4.572, 19.432], [6.66, 2.222, 20.753], [10.628, 7.717, 22.447], [2.66, 7.718, 22.652], [0.661, 7.709, 15.777], [10.678, 2.468, 24.406], [8.238, 9.467, 24.456], [8.237, 5.962, 24.461], [7.905, 2.628, 19.334], [6.794, 9.466, 22.934], [8.744, 0.759, 18.986], [8.168, 9.474, 17.135], [2.987, 2.466, 24.467], [5.0, 7.736, 20.376], [4.938, 6.898, 17.164], [4.451, 5.165, 18.262], [2.988, 9.466, 24.466], [1.228, 9.442, 20.802], [4.132, 7.716, 24.044], [7.909, 0.716, 22.64], [5.38, 4.223, 22.456], [2.659, 0.716, 22.654], [6.541, 9.411, 20.8], [1.547, 2.465, 22.935], [4.246, 0.337, 13.472], [10.585, 7.871, 20.338], [3.802, 2.777, 17.454], [10.679, 9.462, 24.406], [9.383, 7.712, 24.033], [10.34, 0.648, 20.339], [8.236, 2.463, 24.455], [2.608, 2.28, 18.984], [5.116, 0.588, 20.31], [1.546, 9.465, 22.935], [7.735, 9.296, 19.197], [7.91, 4.216, 22.641], [6.501, 5.506, 16.7], [9.053, 7.51, 18.827], [8.652, 7.091, 16.37], [7.906, 7.714, 22.648], [4.132, 4.216, 24.043], [10.678, 5.963, 24.403], [9.382, 4.213, 24.031], [3.885, 6.112, 20.643], [11.196, 8.426, 18.354], [5.429, 5.966, 24.418], [6.271, 10.663, 18.587], [2.986, 5.966, 24.463], [10.656, 4.129, 20.332], [2.593, 8.618, 14.216], [0.849, 6.001, 20.672], [5.431, 9.468, 24.412], [6.792, 5.963, 22.939], [2.453, 9.537, 18.545], [2.89, 5.062, 14.972], [1.165, 0.761, 18.765], [7.087, 2.97, 13.575], [9.231, 9.39, 20.575], [10.473, 4.593, 12.335], [6.443, 7.516, 18.609], [9.896, 8.507, 16.896], [0.996, 3.664, 18.39], [4.474, 9.095, 14.295], [3.7, 5.056, 13.185], [10.392, 10.15, 15.957], [9.434, 2.476, 20.649], [5.385, 10.269, 15.586], [6.486, 6.019, 20.84], [6.568, 4.174, 18.854], [4.16, 2.651, 20.228], [7.768, 8.537, 12.538], [8.627, 5.922, 14.717], [6.743, 2.416, 17.155], [4.574, 4.177, 15.439], [5.333, 3.792, 17.147]]}, "run_times": ["melt and quench of 2 cells with the learned potential PET-MAD, 64 runs (166 atoms): 2,967 to 5,848 s each on 4 vCPUs (AMD EPYC, Intel Xeon).", "r²SCAN relaxation, 120 runs (166 atoms): 178 to 1,209 s each on 16 vCPUs (AMD EPYC, Intel Xeon).", "HSE06 single point, 3 runs (166 atoms): 631 to 930 s each on 16 vCPUs (AMD EPYC, Intel Xeon)."]}